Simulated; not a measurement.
{"formula": "Cu3VS4", "space_group": "P-43m", "property": "relaxed structure and ground state", "method": {"name": "r²SCAN", "program": "dft", "in_general": "The crystal is relaxed with density functional theory in a plane-wave PAW code, using r²SCAN, a meta-GGA functional, with spin. DFT starts from a learned potential's guess (PET-MAD or PET-OMat) where that lies near the starting structure, and from the starting structure too where the guess goes far. A few collinear magnetic orders are tried wherever a moment survives, and the relaxation keeps the starting symmetry unless such an order lowers it. All this is at 0 K, for perfectly ordered crystals, without zero-point energy, spin–orbit coupling, a Hubbard U or long-range dispersion forces."}, "values": {"volume_Å3_per_atom": 19.43, "density_g_per_cm3": 3.95, "formation_energy_eV_per_atom": -0.718, "cohesive_energy_eV_per_atom": 4.24, "band_gap_eV": 1.19, "least_direct_gap_eV": 1.53, "magnetic_order": "none"}, "structure": {"cell": {"a": 5.377}, "sites": [["Cu", "3c", 0, 0.5, 0.5], ["V", "1b", 0.5, 0.5, 0.5], ["S", "4e", 0.2634, 0.2634, 0.2634]], "relaxed_in": "r²SCAN", "starting_structure": "a measured one from the Crystallography Open Database", "before_relaxation": {"space_group": "P-43m", "cell": {"a": 5.391}, "sites": [["Cu", "3c", 0, 0.5, 0.5], ["V", "1b", 0.5, 0.5, 0.5], ["S", "4e", 0.2628, 0.2628, 0.2628]]}}, "measured": ["Measured at an unlisted temperature: a = 5.391 Å (Trojer, American Mineralogist 51, 890, 1966; COD 9000142). The relaxed volume is 0.8% smaller. In the measured cell, the relaxed fractional coordinates put every atom within 0.01 Å of its measured place."], "notes_on_the_results": {"notes": ["Relaxed Cu₃VS₄: space group P-43m, 8 atoms in the primitive cell, 19.43 Å³ per atom, 3.95 g/cm³", "Neighbours: Cu has 4 S at 2.29 Å and 2 V at 2.69 Å [CuS₄ tetrahedron, angles 104 to 112°]. V has 4 S at 2.20 Å and 6 Cu at 2.69 Å [VS₄ tetrahedron]. S has 1 V at 2.20 Å and 3 Cu at 2.29 Å. The shortest Cu–Cu distance is 3.80 Å.", "Formation energy: −0.718 eV per atom, from fcc Cu (space group Fm-3m), bcc V (space group Im-3m) and orthorhombic S₈ (space group Fddd).", "Magnetism: no moments survive from a start with parallel spins.", "Band gap (r²SCAN): 1.19 eV, indirect, from R to X. The least direct gap is 1.53 eV, at a point near k = (0.5, 0.5, 0.16). Here k is in the reciprocal axes of the conventional cell."]}, "run_times": {"this_calculation": ["r²SCAN single point, 2 runs (8 atoms): 8 s (256 k-points) and 9 s (54 k-points, spin-polarised) on 4 vCPUs.", "r²SCAN relaxation (8 atoms, 54 k-points, 4 steps): 9 s on 4 vCPUs (AMD EPYC).", "r²SCAN single point with band energies, 3 runs (8 atoms, 54 k-points): from 3 s (bands at 7 k-points) to 14 s (bands at 36 k-points) on 4 vCPUs, summing to 22 s.", "Together these used 3.2 vCPU-minutes."]}}